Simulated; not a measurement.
{"formula": "BaAgSF", "space_group": "P4/nmm", "property": "vacancy", "of": {"defect": "Ag vacancy", "charge": 0}, "method": {"name": "r²SCAN supercell, relaxed in a fixed cell", "program": "dft", "known_error": "In 25 pure metals the vacancy's energy was 0.3 eV from the measured one on average and up to 1.1 eV off, and five vacancies other than O's in compounds with a gap were 0.2 to 1.1 eV too low; no alloy or metallic compound was checked, and of magnetic compounds only two oxides, whose O vacancies were 0.3 and 0.9 eV too high."}, "notes": ["It is in a supercell of 64 atoms that repeats every 12.0 Å.", "In the compound the chemical potential of Ag is at most its element's, and wherever it is lower, the vacancy costs less by as much.", "This functional tends to spread holes that may really be localised, with a distortion and a deep level, and no starting structure was made to localise a single one.", "Only the neutral defect was calculated, though in a crystal with a gap a charged one may cost less.", "The remaining notes are on the crystal's structure and ground state.", "r²SCAN puts Cu's and Ag's filled d levels too high, so such a compound's gap is typically 0.6 to 1.1 eV too narrow, and can close."], "caution": "Some of these results are doubtful; see the notes after them.", "values": {"formation_energy_with_its_atom_put_in_its_element_eV": 0.89, "the_same_with_no_atom_moved_eV": 1.11, "element_as": "fcc Ag (space group Fm-3m)", "change_of_net_moment_muB": null}, "structure": {"origin_choice": 2, "cell": {"a": 4.245, "c": 9.37}, "sites": [["Ag", "2a", 0.75, 0.25, 0], ["Ba", "2c", 0.25, 0.25, 0.3339], ["S", "2c", 0.25, 0.25, 0.8239], ["F", "2b", 0.75, 0.25, 0.5]], "relaxed_in": "r²SCAN", "starting_structure": "a calculated one from the Materials Project"}, "ground_state": {"method": "r²SCAN", "program": "dft", "energy_above_hull_meV_per_atom": 0, "magnetic_order": "none"}, "notes_on_the_results": {"notes": ["Relaxing moves the nearest atoms: 4 S by 0.06 Å outwards; 4 Ag by 0.24 Å inwards.", "It has no moment in this cell, where both spins share an odd number of electrons equally, though a lone vacancy would have at least one unpaired. The crystal's gap in r²SCAN is 1.90 eV, and the vacancy leaves 1.0 holes in the valence band or near it. Electrons or holes crowd the band of so small a cell, and an estimate of that, 0.03 eV, has been taken off the energy.", "A learned potential (PET-OMat) gave DFT its first guess. It also pushed the atoms around this vacancy to look for other minima, and the lowest that it reached in that way led DFT to the same energy as another starting structure."]}, "run_times": {"this_property": ["The learned potential PET-OMat, relaxations of a supercell with a vacancy (63 atoms, 1 defect position): 43 s on 16 vCPUs (AMD EPYC).", "r²SCAN relaxation in a fixed cell, 3 runs (9 k-points, 4 steps): from 19 s (64 atoms) to 29 s (63 atoms) on 16 vCPUs (AMD EPYC), summing to 71 s.", "r²SCAN single point, 5 runs (63 atoms): from 20 s (16 k-points) to 51 s (9 k-points, spin-polarised) on 16 vCPUs (AMD EPYC), summing to 3.0 min.", "r²SCAN single point, 3 runs: from 7 s (8 atoms, 72 k-points) to 51 s (63 atoms, 9 k-points) on 4 vCPUs (AMD EPYC), summing to 67 s.", "Together these used 83 vCPU-minutes.", "Its runs, timed or not, include those on the perfect crystal, but not any shared ones behind its element's energy."]}}